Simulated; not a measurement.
{"formula": "Na4Ga3Ge3O12Br", "space_group": "P-43n", "property": "orbital make-up of the electronic states", "method": {"name": "r²SCAN, with Löwdin's projections of the states", "program": "our DFT code", "known_error": "In our tests on 61 crystals, our DFT code and VASP agreed within 0.05 eV on a centre and 1 point on a share nine times in ten, but another choice of orbitals often changes a share by 10 to 60% of itself, and typically moves a centre by 0.1 eV, or by 0.3 for an early metal's d and 0.7 for a metal's p."}, "notes": ["Our DFT code projects the states on free atoms' orbitals, made orthogonal by Löwdin's method, and our own script averages over energy, so counts and shares are approximate.", "A shell's centre is the mean energy of the middle 80% of its filled states, over all its element's atoms, and its marks are the means around their 10% and 90% points. Its count includes its share of the bonds, so a formally empty shell has one too.", "What a shell has below the lowest energy that is counted, as in the 2s bands of N, O and F, is left out, so its count can be short.", "Energies are from the valence-band top, and states are counted down to −12 eV, or −17 for Ga 4s and Ge 4s. A shell may have gaps between its marks, so its centre is a mean and needn't be a level. Weight in a distant band can pull a mark far out, and the centre too.", "The shares of the highest filled and the lowest empty state are means over any states that are degenerate with them. Those within 0.3 eV can differ, since a flatter band nearby can outweigh that state.", "These states are calculated without spin–orbit coupling, which would split Br 4p.", "The remaining notes are on the crystal's structure and ground state.", "The gap in r²SCAN is typically 20 to 30% too narrow, by our tests."], "caution": "Some of these results are doubtful; see the notes after them.", "structure": {"cell": {"a": 9.176}, "sites": [["Na", "8e", 0.1768, 0.1768, 0.1768], ["Ga", "6c", 0.25, 0.5, 0], ["Ge", "6d", 0.25, 0, 0.5], ["O", "24i", 0.0787, 0.3604, 0.6467], ["Br", "2a", 0, 0, 0]], "relaxed_in": "r²SCAN", "starting_structure": "a calculated one from the Materials Cloud three-dimensional crystals database, as copied in the data set Massive Atomic Diversity"}, "values": {"filled_shells": {"Ga 4s": {"electrons_per_atom": 0.5, "centre_eV": -5.45, "lower_mark_eV": -7.1, "upper_mark_eV": -2.9}, "Ga 4p": {"electrons_per_atom": 0.8, "centre_eV": -2.89, "lower_mark_eV": -5.0, "upper_mark_eV": -1.1}, "Ge 4s": {"electrons_per_atom": 0.5, "centre_eV": -6.57, "lower_mark_eV": -8.4, "upper_mark_eV": -4.6}, "Ge 4p": {"electrons_per_atom": 1.0, "centre_eV": -3.32, "lower_mark_eV": -4.8, "upper_mark_eV": -1.6}, "O 2p": {"electrons_per_atom": 5.0, "centre_eV": -1.7, "lower_mark_eV": -4.9, "upper_mark_eV": -0.4}, "Br 4p": {"electrons_per_atom": 5.7, "centre_eV": -0.05, "lower_mark_eV": -0.3, "upper_mark_eV": 0.0}}, "shares_within_0.3_eV_of_the_valence_band_top_percent": {"Br 4p": 54, "O 2p": 44, "the rest": 2}, "shares_within_0.3_eV_of_the_conduction_band_bottom_percent": {"Ga 4s": 15, "Ge 4s": 12, "O 2p": 9, "Ga 4p": 1, "the rest": 62}, "shares_of_the_highest_filled_state_percent": {"Br 4p": 79, "O 2p": 19, "the rest": 2}, "shares_of_the_lowest_empty_state_percent": {"Ga 4s": 15, "Ge 4s": 12, "O 2p": 7, "the rest": 66}}, "ground_state": {"method": "r²SCAN", "program": "our DFT code", "energy_above_hull_meV_per_atom": 0, "magnetic_order": "none"}, "notes_on_the_results": {"notes": ["The rest of the states lies in shells that aren't named, such as most elements' outer s, or in no orbital, as between the atoms. At the conduction-band bottom it is so large that the named shells are a poor description. Most metals' empty p shells aren't projected on, so their neighbours' counts and shares take in part of that weight."]}, "run_times": {"this_property": ["Our DFT code, r²SCAN single point with density of states (46 atoms, 3×3×3 k-mesh, 6×6×6 k-mesh for the density of states): 87 s on 16 vCPUs (AMD EPYC)."]}}